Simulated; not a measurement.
{"formula": "ScRhGa3", "space_group": "Pm-3m", "property": "electric field gradients and quadrupole couplings", "method": {"name": "r²SCAN", "program": "dft", "known_error": "In our tests on 74 crystals, 83 quadrupole couplings of various elements lay typically 10% from the measured ones, and within 25% four times in five, though small ones can be far off."}, "notes": ["The gradients are for atoms at rest. Vzz is the tensor's principal value of largest size. A coupling is the size of eQVzz/h, for the isotope's tabulated quadrupole moment Q (Stone, IAEA, INDC(NDS)-0833, 2021). A site's number counts its element's sites in the structure's order."], "caution": "Some of these results are doubtful; see the notes after them.", "structure": {"cell": {"a": 6.219}, "sites": [["Sc", "3c", 0, 0.5, 0.5], ["Rh", "3d", 0.5, 0, 0], ["Ga", "1b", 0.5, 0.5, 0.5], ["Ga", "8g", 0.2175, 0.2175, 0.2175]], "relaxed_in": "r²SCAN", "starting_structure": "a calculated one, made by putting other elements into a structure from the Materials Project or the Crystallography Open Database and relaxing it with the learned potential PET-OMat"}, "values": {"sites": {"Sc": {"Vzz_1e21_V_per_m2": 3.37, "asymmetry": 0.0, "isotope": "45Sc", "quadrupole_coupling_size_MHz": 17.9, "highest_NQR_line_MHz": 3.84}, "Rh": {"Vzz_1e21_V_per_m2": 4.77, "asymmetry": 0.0}, "Ga1": {"Vzz_1e21_V_per_m2": 0.0}, "Ga2": {"Vzz_1e21_V_per_m2": 8.55, "asymmetry": 0.0, "Vzz_axis": "along ⟨111⟩", "isotope": "69Ga", "quadrupole_coupling_size_MHz": 35.4, "highest_NQR_line_MHz": 17.7}}}, "ground_state": {"method": "r²SCAN", "program": "dft", "energy_above_hull_meV_per_atom": 18, "magnetic_order": "none"}, "notes_on_the_results": {"notes": ["By Löwdin's projections, Ga2's p orbital along the axis of Vzz holds 0.64 electrons, and the two across it 0.80 each on average. These counts move charge from anions to cations, so they compare only between sites with like neighbours, and to about 0.03 electron. In our tests an imbalance of under 0.2 electron followed the gradient poorly.", "At Sc and Rh, a coarser mesh of k-points may change the gradient by up to a quarter, or by 0.04 × 10²¹ V/m² where it is small."]}, "run_times": {"this_property": ["r²SCAN single point with electric field gradients, 2 runs (15 atoms): 21 s (500 k-points) and 33 s (864 k-points) on 4 vCPUs (AMD EPYC).", "r²SCAN single point (15 atoms, 500 k-points): 30 s on 4 vCPUs (AMD EPYC).", "Together these used 5.6 vCPU-minutes."]}}